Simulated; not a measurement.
{"material": "amorphous Ca₀.₉Si₀.₁O₁.₁ on GaN", "family": "amorphous insulators on GaN and silicon carbide", "design": {"channel": "GaN", "host": "Ca", "guest": "Si", "share": 0.1, "nitrogen": 0}, "what": "one periodic stack of amorphous Ca₀.₉Si₀.₁O₁.₁ and GaN(0001), with two interfaces", "formula": "Ca50Ga120H18N120O71Si6", "method": "Quenched from the melt with the learned potential PET-MAD, and partly relaxed in r²SCAN with the channel's inner planes held. The barriers use this stack's line-up, HSE06 edges for the channel, and dielectric-dependent PBE0 edges for the vibrating glass. The channel is two mirrored halves, whose backs are capped with hydrogen and face each other across a gap.", "check_against_measurements": {"summary": "Barriers for holes were compared with 18 photoemission values from three groups, mostly of simple oxides on GaN. A change of insulator within one group's values was 0.63 eV off, against 1.03 eV for predicting no change, but among the metal oxides alone it was hardly better than predicting no change. Barriers for electrons failed the same check (1.6 eV off, no better than no change), and oxynitrides, the interface's own dipole and the other properties are unchecked.", "properties": {"barrier for holes": {"bar": "missed, with an error in a change of 0.63 eV, where 0.5 was allowed and predicting no change gives 1.03", "least_change_taken_as_resolved": "0.65 eV"}}, "failed": {"barrier for electrons": "an error in a change of 1.63 eV, against a bar of 0.50 and 1.60 for predicting no change"}}, "known_limit": "Against 12 measured cases on GaN and SiC, ten of this method's conduction edges were within about 0.8 eV, as often high as low. MgO's was about 3 eV too low, and that of an oxide of Al and Ti 1.5 eV too high. So a change in the barrier for electrons between insulators was no better than predicting none.", "caveats": ["By our own rule, a cell is partly crystallised if its cations' strongest Bragg peak is over half a perfect crystal's. Glassy ones have 0.15 to 0.4 of it, and some lie between.", "The hybrid's gaps of these glasses can miss those of real films by about 2 eV either way. Silica's is 9.9 eV against a measured 8.9 (Afanas'ev and Stesmans, 2000), and MgO's barriers on GaN are 2.3 eV for holes and 0.1 for electrons, against a measured 1.2 and 2.8 (Supardan and colleagues, 2019)."], "quench_ps": 13.8, "partly_crystallised": false, "strongest_bragg_peak_of_the_cations": 0.176, "barriers_ev": {"electrons": 2.283, "holes": -0.166}, "r2scan_gap_at_one_k_point_ev": 0.918, "largest_force_left_ev_angstrom": 0.306, "structure_from_learned_potential": {"lattice_angstrom": [[9.567, 5.524, 0.0], [-9.567, 5.524, 0.0], [0.0, 0.0, 53.246]], "sites_fractional": [["Ga", 0.0031, 0.5009, 0.5268], ["Ga", 0.1692, 0.8316, 0.5255], ["Ga", 0.0022, 0.9976, 0.5257], ["Ga", 0.167, 0.334, 0.5269], ["Ga", 0.3362, 0.6635, 0.53], ["Ga", 0.3354, 0.1649, 0.5254], ["Ga", 0.5063, 0.504, 0.5282], ["Ga", 0.67, 0.836, 0.529], ["Ga", 0.5007, 0.9946, 0.5248], ["Ga", 0.6634, 0.325, 0.5265], ["Ga", 0.8376, 0.6711, 0.5259], ["Ga", 0.8377, 0.1673, 0.5253], ["N", 0.1705, 0.665, 0.5154], ["N", 0.3342, 0.9984, 0.5141], ["N", 0.1691, 0.1677, 0.5155], ["N", 0.336, 0.498, 0.516], ["N", 0.5003, 0.8282, 0.5152], ["N", 0.502, 0.3343, 0.515], ["N", 0.6705, 0.6701, 0.5153], ["N", 0.8367, 0.0, 0.515], ["N", 0.6691, 0.1641, 0.5143], ["N", 0.8317, 0.4972, 0.5165], ["N", 0.0036, 0.8328, 0.5134], ["N", 0.0032, 0.3352, 0.5141], ["Ga", 0.1681, 0.6663, 0.4785], ["Ga", 0.3332, 0.9996, 0.4775], ["Ga", 0.1669, 0.1672, 0.4781], ["Ga", 0.334, 0.5003, 0.4789], ["Ga", 0.4998, 0.8314, 0.4785], ["Ga", 0.5005, 0.3344, 0.4782], ["Ga", 0.6668, 0.6674, 0.4785], ["Ga", 0.8329, 0.9991, 0.4782], ["Ga", 0.6671, 0.1665, 0.4776], ["Ga", 0.8332, 0.4996, 0.4785], ["Ga", 0.0004, 0.8332, 0.4774], ["Ga", 0.0008, 0.3338, 0.4777], ["N", 0.0, 0.5, 0.4661], ["N", 0.1667, 0.8333, 0.4661], ["N", 0.0, 0.0, 0.4661], ["N", 0.1667, 0.3333, 0.4661], ["N", 0.3333, 0.6667, 0.4661], ["N", 0.3333, 0.1667, 0.4661], ["N", 0.5, 0.5, 0.4661], ["N", 0.6667, 0.8333, 0.4661], ["N", 0.5, 0.0, 0.4661], ["N", 0.6667, 0.3333, 0.4661], ["N", 0.8333, 0.6667, 0.4661], ["N", 0.8333, 0.1667, 0.4661], ["Ga", 0.0, 0.5, 0.4294], ["Ga", 0.1667, 0.8333, 0.4294], ["Ga", 0.0, 0.0, 0.4294], ["Ga", 0.1667, 0.3333, 0.4294], ["Ga", 0.3333, 0.6667, 0.4294], ["Ga", 0.3333, 0.1667, 0.4294], ["Ga", 0.5, 0.5, 0.4294], ["Ga", 0.6667, 0.8333, 0.4294], ["Ga", 0.5, 0.0, 0.4294], ["Ga", 0.6667, 0.3333, 0.4294], ["Ga", 0.8333, 0.6667, 0.4294], ["Ga", 0.8333, 0.1667, 0.4294], ["N", 0.1667, 0.6667, 0.4174], ["N", 0.3333, 1.0, 0.4174], ["N", 0.1667, 0.1667, 0.4174], ["N", 0.3333, 0.5, 0.4174], ["N", 0.5, 0.8333, 0.4174], ["N", 0.5, 0.3333, 0.4174], ["N", 0.6667, 0.6667, 0.4174], ["N", 0.8333, 1.0, 0.4174], ["N", 0.6667, 0.1667, 0.4174], ["N", 0.8333, 0.5, 0.4174], ["N", 0.0, 0.8333, 0.4174], ["N", 1.0, 0.3333, 0.4174], ["Ga", 0.1667, 0.6667, 0.3806], ["Ga", 0.3333, 1.0, 0.3806], ["Ga", 0.1667, 0.1667, 0.3806], ["Ga", 0.3333, 0.5, 0.3806], ["Ga", 0.5, 0.8333, 0.3806], ["Ga", 0.5, 0.3333, 0.3806], ["Ga", 0.6667, 0.6667, 0.3806], ["Ga", 0.8333, 1.0, 0.3806], ["Ga", 0.6667, 0.1667, 0.3806], ["Ga", 0.8333, 0.5, 0.3806], ["Ga", 0.0, 0.8333, 0.3806], ["Ga", 1.0, 0.3333, 0.3806], ["N", 0.0, 0.5, 0.3686], ["N", 0.1667, 0.8333, 0.3686], ["N", 0.0, 0.0, 0.3686], ["N", 0.1667, 0.3333, 0.3686], ["N", 0.3333, 0.6667, 0.3686], ["N", 0.3333, 0.1667, 0.3686], ["N", 0.5, 0.5, 0.3686], ["N", 0.6667, 0.8333, 0.3686], ["N", 0.5, 0.0, 0.3686], ["N", 0.6667, 0.3333, 0.3686], ["N", 0.8333, 0.6667, 0.3686], ["N", 0.8333, 0.1667, 0.3686], ["Ga", 0.0, 0.5, 0.3318], ["Ga", 0.1667, 0.8333, 0.3318], ["Ga", 0.0, 0.0, 0.3318], ["Ga", 0.1667, 0.3333, 0.3318], ["Ga", 0.3333, 0.6667, 0.3318], ["Ga", 0.3333, 0.1667, 0.3318], ["Ga", 0.5, 0.5, 0.3318], ["Ga", 0.6667, 0.8333, 0.3318], ["Ga", 0.5, 0.0, 0.3318], ["Ga", 0.6667, 0.3333, 0.3318], ["Ga", 0.8333, 0.6667, 0.3318], ["Ga", 0.8333, 0.1667, 0.3318], ["N", 0.1667, 0.6667, 0.3198], ["N", 0.3333, 1.0, 0.3198], ["N", 0.1667, 0.1667, 0.3198], ["N", 0.3333, 0.5, 0.3198], ["N", 0.5, 0.8333, 0.3198], ["N", 0.5, 0.3333, 0.3198], ["N", 0.6667, 0.6667, 0.3198], ["N", 0.8333, 1.0, 0.3198], ["N", 0.6667, 0.1667, 0.3198], ["N", 0.8333, 0.5, 0.3198], ["N", 0.0, 0.8333, 0.3198], ["N", 1.0, 0.3333, 0.3198], ["H", 0.3333, 1.0, 0.3007], ["H", 0.1667, 0.1667, 0.3007], ["H", 0.3333, 0.5, 0.3007], ["H", 0.5, 0.8333, 0.3007], ["H", 0.6667, 0.6667, 0.3007], ["H", 0.6667, 0.1667, 0.3007], ["H", 0.8333, 0.5, 0.3007], ["H", 0.0, 0.8333, 0.3007], ["H", 1.0, 0.3333, 0.3007], ["Ga", 0.0051, 0.5035, 0.0009], ["Ga", 0.1672, 0.8323, 0.9975], ["Ga", 0.0021, 0.0033, 0.0069], ["Ga", 0.1646, 0.331, 0.9974], ["Ga", 0.3332, 0.6658, 0.9971], ["Ga", 0.3388, 0.1679, 0.9986], ["Ga", 0.5013, 0.5018, 0.9978], ["Ga", 0.6675, 0.8351, 0.9957], ["Ga", 0.5019, 0.9995, 0.998], ["Ga", 0.6689, 0.3394, 0.998], ["Ga", 0.8305, 0.6659, 0.0072], ["Ga", 0.8348, 0.1721, 0.0067], ["N", 0.1708, 0.6718, 0.0119], ["N", 0.334, 0.9989, 0.011], ["N", 0.1706, 0.1677, 0.012], ["N", 0.3311, 0.4978, 0.0108], ["N", 0.503, 0.8332, 0.0106], ["N", 0.502, 0.3358, 0.0115], ["N", 0.6663, 0.6714, 0.0118], ["N", 0.8332, 0.0017, 0.0119], ["N", 0.6665, 0.17, 0.0118], ["N", 0.8352, 0.5017, 0.0129], ["N", 0.0002, 0.8342, 0.0122], ["N", 0.0036, 0.3344, 0.0131], ["Ga", 0.169, 0.6684, 0.0482], ["Ga", 0.3337, 0.9999, 0.0477], ["Ga", 0.1705, 0.1702, 0.0491], ["Ga", 0.3332, 0.5006, 0.0475], ["Ga", 0.4995, 0.8328, 0.0474], ["Ga", 0.5003, 0.3342, 0.048], ["Ga", 0.6634, 0.6668, 0.049], ["Ga", 0.8307, 0.9981, 0.0499], ["Ga", 0.6637, 0.1667, 0.049], ["Ga", 0.8332, 0.4976, 0.0496], ["Ga", 0.0024, 0.8331, 0.0501], ["Ga", 0.003, 0.3353, 0.0496], ["N", 0.0, 0.5, 0.0608], ["N", 0.1667, 0.8333, 0.0608], ["N", 0.0, 0.0, 0.0608], ["N", 0.1667, 0.3333, 0.0608], ["N", 0.3333, 0.6667, 0.0608], ["N", 0.3333, 0.1667, 0.0608], ["N", 0.5, 0.5, 0.0608], ["N", 0.6667, 0.8333, 0.0608], ["N", 0.5, 0.0, 0.0608], ["N", 0.6667, 0.3333, 0.0608], ["N", 0.8333, 0.6667, 0.0608], ["N", 0.8333, 0.1667, 0.0608], ["Ga", 0.0, 0.5, 0.0976], ["Ga", 0.1667, 0.8333, 0.0976], ["Ga", 0.0, 0.0, 0.0976], ["Ga", 0.1667, 0.3333, 0.0976], ["Ga", 0.3333, 0.6667, 0.0976], ["Ga", 0.3333, 0.1667, 0.0976], ["Ga", 0.5, 0.5, 0.0976], ["Ga", 0.6667, 0.8333, 0.0976], ["Ga", 0.5, 0.0, 0.0976], ["Ga", 0.6667, 0.3333, 0.0976], ["Ga", 0.8333, 0.6667, 0.0976], ["Ga", 0.8333, 0.1667, 0.0976], ["N", 0.1667, 0.6667, 0.1096], ["N", 0.3333, 1.0, 0.1096], ["N", 0.1667, 0.1667, 0.1096], ["N", 0.3333, 0.5, 0.1096], ["N", 0.5, 0.8333, 0.1096], ["N", 0.5, 0.3333, 0.1096], ["N", 0.6667, 0.6667, 0.1096], ["N", 0.8333, 1.0, 0.1096], ["N", 0.6667, 0.1667, 0.1096], ["N", 0.8333, 0.5, 0.1096], ["N", 0.0, 0.8333, 0.1096], ["N", 1.0, 0.3333, 0.1096], ["Ga", 0.1667, 0.6667, 0.1463], ["Ga", 0.3333, 1.0, 0.1463], ["Ga", 0.1667, 0.1667, 0.1463], ["Ga", 0.3333, 0.5, 0.1463], ["Ga", 0.5, 0.8333, 0.1463], ["Ga", 0.5, 0.3333, 0.1463], ["Ga", 0.6667, 0.6667, 0.1463], ["Ga", 0.8333, 1.0, 0.1463], ["Ga", 0.6667, 0.1667, 0.1463], ["Ga", 0.8333, 0.5, 0.1463], ["Ga", 0.0, 0.8333, 0.1463], ["Ga", 1.0, 0.3333, 0.1463], ["N", 0.0, 0.5, 0.1584], ["N", 0.1667, 0.8333, 0.1584], ["N", 0.0, 0.0, 0.1584], ["N", 0.1667, 0.3333, 0.1584], ["N", 0.3333, 0.6667, 0.1584], ["N", 0.3333, 0.1667, 0.1584], ["N", 0.5, 0.5, 0.1584], ["N", 0.6667, 0.8333, 0.1584], ["N", 0.5, 0.0, 0.1584], ["N", 0.6667, 0.3333, 0.1584], ["N", 0.8333, 0.6667, 0.1584], ["N", 0.8333, 0.1667, 0.1584], ["Ga", 0.0, 0.5, 0.1951], ["Ga", 0.1667, 0.8333, 0.1951], ["Ga", 0.0, 0.0, 0.1951], ["Ga", 0.1667, 0.3333, 0.1951], ["Ga", 0.3333, 0.6667, 0.1951], ["Ga", 0.3333, 0.1667, 0.1951], ["Ga", 0.5, 0.5, 0.1951], ["Ga", 0.6667, 0.8333, 0.1951], ["Ga", 0.5, 0.0, 0.1951], ["Ga", 0.6667, 0.3333, 0.1951], ["Ga", 0.8333, 0.6667, 0.1951], ["Ga", 0.8333, 0.1667, 0.1951], ["N", 0.1667, 0.6667, 0.2071], ["N", 0.3333, 1.0, 0.2071], ["N", 0.1667, 0.1667, 0.2071], ["N", 0.3333, 0.5, 0.2071], ["N", 0.5, 0.8333, 0.2071], ["N", 0.5, 0.3333, 0.2071], ["N", 0.6667, 0.6667, 0.2071], ["N", 0.8333, 1.0, 0.2071], ["N", 0.6667, 0.1667, 0.2071], ["N", 0.8333, 0.5, 0.2071], ["N", 0.0, 0.8333, 0.2071], ["N", 1.0, 0.3333, 0.2071], ["H", 0.3333, 1.0, 0.2263], ["H", 0.1667, 0.1667, 0.2263], ["H", 0.3333, 0.5, 0.2263], ["H", 0.5, 0.8333, 0.2263], ["H", 0.6667, 0.6667, 0.2263], ["H", 0.6667, 0.1667, 0.2263], ["H", 0.8333, 0.5, 0.2263], ["H", 0.0, 0.8333, 0.2263], ["H", 1.0, 0.3333, 0.2263], ["O", 0.8706, 0.6957, 0.5611], ["O", 0.6017, 0.4466, 0.6587], ["O", 0.1123, 0.5488, 0.7412], ["O", 0.247, 0.1772, 0.7557], ["O", 0.567, 0.3401, 0.7199], ["Ca", 0.6075, 0.8926, 0.7154], ["Ca", 0.2424, 0.1367, 0.7147], ["Ca", 0.3782, 0.5005, 0.8121], ["O", 0.4974, 0.0125, 0.5593], ["Si", 0.4638, 0.9943, 0.6233], ["O", 0.1975, 0.92, 0.7111], ["O", 0.3846, 0.403, 0.8475], ["Ca", 0.7915, 0.092, 0.6509], ["Ca", 0.6835, 0.018, 0.9375], ["O", 0.055, 0.3832, 0.8601], ["Ca", 0.5982, 0.7997, 0.7763], ["O", 0.9759, 0.2138, 0.7557], ["Ca", 0.1006, 0.1268, 0.6631], ["O", 0.5393, 0.6479, 0.7034], ["O", 0.0037, 0.4775, 0.5617], ["O", 0.5161, 0.5237, 0.9643], ["O", 0.1702, 0.427, 0.7932], ["Si", 0.0152, 0.8343, 0.5714], ["Ca", 0.4944, 0.0252, 0.8891], ["O", 0.9825, 0.8969, 0.6567], ["O", 0.3158, 0.1853, 0.6746], ["O", 0.7911, 0.562, 0.6217], ["O", 0.3291, 0.667, 0.9629], ["O", 0.6983, 0.8595, 0.9625], ["O", 0.2627, 0.8634, 0.7866], ["Ca", 0.3325, 0.621, 0.7199], ["Ca", 0.4592, 0.9911, 0.7622], ["Ca", 0.9999, 0.2814, 0.7077], ["Ca", 0.3969, 0.8879, 0.8214], ["O", 0.7457, 0.8566, 0.7438], ["Ca", 0.9186, 0.4478, 0.6351], ["Ca", 0.0214, 0.1016, 0.5942], ["O", 0.6859, 0.3601, 0.9646], ["Ca", 0.7689, 0.4804, 0.6906], ["O", 0.2359, 0.3856, 0.7128], ["O", 0.1365, 0.6041, 0.6263], ["Ca", 0.7094, 0.4972, 0.5806], ["O", 0.546, 0.0787, 0.7183], ["Ca", 0.6397, 0.1881, 0.8111], ["Ca", 0.9007, 0.361, 0.7625], ["Si", 0.4853, 0.1412, 0.5709], ["Ca", 0.1725, 0.0117, 0.9414], ["O", 0.2118, 0.2222, 0.6176], ["Ca", 0.3424, 0.3559, 0.9451], ["O", 0.5069, 0.862, 0.9157], ["O", 0.3359, 0.5074, 0.6563], ["Ca", 0.242, 0.6612, 0.7761], ["Ca", 0.8396, 0.8196, 0.6253], ["O", 0.3166, 0.6606, 0.8226], ["Ca", 0.3459, 0.1947, 0.838], ["O", 0.0247, 0.848, 0.6013], ["Ca", 0.1715, 0.396, 0.6287], ["Ca", 0.9666, 0.0227, 0.7455], ["O", 0.8755, 0.3348, 0.8054], ["Ca", 0.5236, 0.6933, 0.5866], ["Si", 0.9966, 0.3355, 0.5719], ["O", 0.9911, 0.5003, 0.9144], ["O", 0.0038, 0.4924, 0.968], ["O", 0.5828, 0.9751, 0.7954], ["Ca", 0.5174, 0.7247, 0.6634], ["O", 0.6134, 0.6557, 0.6277], ["O", 0.9806, 0.3177, 0.6017], ["Ca", 0.3339, 0.8463, 0.9412], ["Ca", 0.091, 0.7843, 0.6442], ["O", 0.5252, 0.5121, 0.5626], ["Ca", 0.009, 0.2142, 0.8057], ["O", 0.6015, 0.0978, 0.6391], ["O", 0.1479, 0.8224, 0.5605], ["O", 0.3369, 0.6524, 0.5641], ["O", 0.1307, 0.1131, 0.8167], ["Ca", 0.4009, 0.2134, 0.6369], ["Ca", 0.2752, 0.4649, 0.8739], ["O", 0.1355, 0.3198, 0.563], ["O", 0.6301, 0.2857, 0.5625], ["Ca", 0.4852, 0.3242, 0.7662], ["Si", 0.6394, 0.2432, 0.727], ["Ca", 0.063, 0.6974, 0.7159], ["O", 0.6865, 0.1845, 0.9105], ["O", 0.1424, 0.3001, 0.9638], ["O", 0.4665, 0.8673, 0.6085], ["O", 0.4671, 0.1098, 0.6009], ["O", 0.3525, 0.7617, 0.6869], ["Ca", 0.6536, 0.6237, 0.7352], ["Ca", 0.5298, 0.1902, 0.9411], ["Ca", 0.1815, 0.5707, 0.6686], ["O", 0.798, 0.3172, 0.7154], ["O", 0.5028, 0.5406, 0.7722], ["O", 0.3385, 0.1718, 0.9643], ["O", 0.8458, 0.664, 0.7149], ["Ca", 0.2085, 0.3597, 0.7557], ["O", 0.3561, 0.1607, 0.5609], ["Ca", 0.231, 0.7227, 0.59], ["O", 0.5192, 0.0152, 0.964], ["Ca", 0.5051, 0.6815, 0.9379], ["Ca", 0.6901, 0.0272, 0.5862], ["O", 0.4431, 0.1948, 0.7996], ["Ca", 0.8869, 0.3377, 0.8882], ["Ca", 0.3455, 0.333, 0.5828], ["O", 0.8254, 0.0042, 0.6149], ["O", 0.3251, 0.956, 0.6394], ["O", 0.712, 0.92, 0.6775], ["Ca", 0.8651, 0.8537, 0.6928], ["O", 0.8624, 0.1923, 0.5602], ["O", 0.6467, 0.2439, 0.758], ["Ca", 0.3748, 0.9773, 0.6862], ["O", 0.3236, 0.4849, 0.9156], ["O", 0.0127, 0.0802, 0.7049], ["Ca", 0.871, 0.5206, 0.944], ["O", 0.9846, 0.5859, 0.6721], ["Ca", 0.0773, 0.4968, 0.826], ["Ca", 0.144, 0.4808, 0.9403], ["Si", 0.6304, 0.5172, 0.6313], ["O", 0.5278, 0.4028, 0.6103], ["O", 0.0006, 0.3006, 0.6599], ["O", 0.1404, 0.836, 0.9637], ["O", 0.3368, 0.0286, 0.9174], ["O", 0.0191, 0.9749, 0.56], ["O", 0.4387, 0.7855, 0.7499], ["Ca", 0.2195, 0.0407, 0.7885], ["O", 0.6754, 0.8572, 0.5627], ["Ca", 0.417, 0.4223, 0.686], ["O", 0.4814, 0.0758, 0.8481]]}, "structure_after_r2scan": {"lattice_angstrom": [[9.567, 5.524, 0.0], [-9.567, 5.524, 0.0], [0.0, 0.0, 53.246]], "sites_fractional": [["Ga", 0.0004, 0.4997, 0.5271], ["Ga", 0.1666, 0.831, 0.526], ["Ga", 0.9998, 0.9965, 0.5262], ["Ga", 0.1638, 0.3329, 0.527], ["Ga", 0.3331, 0.6625, 0.5302], ["Ga", 0.3326, 0.1647, 0.5251], ["Ga", 0.5032, 0.5034, 0.5286], ["Ga", 0.6674, 0.8362, 0.5296], ["Ga", 0.4982, 0.9941, 0.5254], ["Ga", 0.6604, 0.3238, 0.5272], ["Ga", 0.835, 0.67, 0.5264], ["Ga", 0.8349, 0.166, 0.5256], ["N", 0.1675, 0.6643, 0.5155], ["N", 0.3318, 0.9976, 0.5141], ["N", 0.1659, 0.1666, 0.5154], ["N", 0.3332, 0.497, 0.516], ["N", 0.4978, 0.8282, 0.5154], ["N", 0.5005, 0.3341, 0.5149], ["N", 0.6685, 0.6699, 0.5156], ["N", 0.8349, 0.9994, 0.5151], ["N", 0.6666, 0.1635, 0.5145], ["N", 0.829, 0.496, 0.5166], ["N", 0.0011, 0.8319, 0.5136], ["N", 0.0004, 0.3342, 0.5141], ["Ga", 0.1678, 0.6662, 0.4787], ["Ga", 0.333, 0.9993, 0.4777], ["Ga", 0.1663, 0.167, 0.4783], ["Ga", 0.3336, 0.5002, 0.4791], ["Ga", 0.4996, 0.8316, 0.4788], ["Ga", 0.5006, 0.3347, 0.4783], ["Ga", 0.6665, 0.6676, 0.4789], ["Ga", 0.8327, 0.999, 0.4785], ["Ga", 0.6667, 0.1664, 0.4779], ["Ga", 0.8327, 0.4994, 0.4788], ["Ga", 0.0002, 0.8331, 0.4776], ["Ga", 0.0005, 0.3337, 0.4779], ["N", 0.0, 0.5, 0.4661], ["N", 0.1667, 0.8333, 0.4661], ["N", 0.0, 0.0, 0.4661], ["N", 0.1667, 0.3333, 0.4661], ["N", 0.3333, 0.6667, 0.4661], ["N", 0.3333, 0.1667, 0.4661], ["N", 0.5, 0.5, 0.4661], ["N", 0.6667, 0.8333, 0.4661], ["N", 0.5, 0.0, 0.4661], ["N", 0.6667, 0.3333, 0.4661], ["N", 0.8333, 0.6667, 0.4661], ["N", 0.8333, 0.1667, 0.4661], ["Ga", 0.0, 0.5, 0.4294], ["Ga", 0.1667, 0.8333, 0.4294], ["Ga", 0.0, 0.0, 0.4294], ["Ga", 0.1667, 0.3333, 0.4294], ["Ga", 0.3333, 0.6667, 0.4294], ["Ga", 0.3333, 0.1667, 0.4294], ["Ga", 0.5, 0.5, 0.4294], ["Ga", 0.6667, 0.8333, 0.4294], ["Ga", 0.5, 0.0, 0.4294], ["Ga", 0.6667, 0.3333, 0.4294], ["Ga", 0.8333, 0.6667, 0.4294], ["Ga", 0.8333, 0.1667, 0.4294], ["N", 0.1667, 0.6667, 0.4174], ["N", 0.3333, 1.0, 0.4174], ["N", 0.1667, 0.1667, 0.4174], ["N", 0.3333, 0.5, 0.4174], ["N", 0.5, 0.8333, 0.4174], ["N", 0.5, 0.3333, 0.4174], ["N", 0.6667, 0.6667, 0.4174], ["N", 0.8333, 1.0, 0.4174], ["N", 0.6667, 0.1667, 0.4174], ["N", 0.8333, 0.5, 0.4174], ["N", 0.0, 0.8333, 0.4174], ["N", 1.0, 0.3333, 0.4174], ["Ga", 0.1667, 0.6667, 0.3806], ["Ga", 0.3333, 1.0, 0.3806], ["Ga", 0.1667, 0.1667, 0.3806], ["Ga", 0.3333, 0.5, 0.3806], ["Ga", 0.5, 0.8333, 0.3806], ["Ga", 0.5, 0.3333, 0.3806], ["Ga", 0.6667, 0.6667, 0.3806], ["Ga", 0.8333, 1.0, 0.3806], ["Ga", 0.6667, 0.1667, 0.3806], ["Ga", 0.8333, 0.5, 0.3806], ["Ga", 0.0, 0.8333, 0.3806], ["Ga", 1.0, 0.3333, 0.3806], ["N", 0.0, 0.5, 0.3686], ["N", 0.1667, 0.8333, 0.3686], ["N", 0.0, 0.0, 0.3686], ["N", 0.1667, 0.3333, 0.3686], ["N", 0.3333, 0.6667, 0.3686], ["N", 0.3333, 0.1667, 0.3686], ["N", 0.5, 0.5, 0.3686], ["N", 0.6667, 0.8333, 0.3686], ["N", 0.5, 0.0, 0.3686], ["N", 0.6667, 0.3333, 0.3686], ["N", 0.8333, 0.6667, 0.3686], ["N", 0.8333, 0.1667, 0.3686], ["Ga", 0.0, 0.5, 0.3318], ["Ga", 0.1667, 0.8333, 0.3318], ["Ga", 0.0, 0.0, 0.3318], ["Ga", 0.1667, 0.3333, 0.3318], ["Ga", 0.3333, 0.6667, 0.3318], ["Ga", 0.3333, 0.1667, 0.3318], ["Ga", 0.5, 0.5, 0.3318], ["Ga", 0.6667, 0.8333, 0.3318], ["Ga", 0.5, 0.0, 0.3318], ["Ga", 0.6667, 0.3333, 0.3318], ["Ga", 0.8333, 0.6667, 0.3318], ["Ga", 0.8333, 0.1667, 0.3318], ["N", 0.1667, 0.6667, 0.3198], ["N", 0.3333, 1.0, 0.3198], ["N", 0.1667, 0.1667, 0.3198], ["N", 0.3333, 0.5, 0.3198], ["N", 0.5, 0.8333, 0.3198], ["N", 0.5, 0.3333, 0.3198], ["N", 0.6667, 0.6667, 0.3198], ["N", 0.8333, 1.0, 0.3198], ["N", 0.6667, 0.1667, 0.3198], ["N", 0.8333, 0.5, 0.3198], ["N", 0.0, 0.8333, 0.3198], ["N", 1.0, 0.3333, 0.3198], ["H", 0.3333, 1.0, 0.3007], ["H", 0.1667, 0.1667, 0.3007], ["H", 0.3333, 0.5, 0.3007], ["H", 0.5, 0.8333, 0.3007], ["H", 0.6667, 0.6667, 0.3007], ["H", 0.6667, 0.1667, 0.3007], ["H", 0.8333, 0.5, 0.3007], ["H", 0.0, 0.8333, 0.3007], ["H", 1.0, 0.3333, 0.3007], ["Ga", 0.0045, 0.5036, 0.0003], ["Ga", 0.1672, 0.833, 0.9976], ["Ga", 0.0016, 0.0039, 0.0064], ["Ga", 0.1647, 0.3321, 0.9972], ["Ga", 0.3323, 0.6655, 0.9972], ["Ga", 0.3379, 0.1684, 0.9982], ["Ga", 0.4995, 0.5009, 0.9974], ["Ga", 0.6665, 0.8345, 0.9958], ["Ga", 0.5017, 0.0, 0.9981], ["Ga", 0.6678, 0.3394, 0.9978], ["Ga", 0.8304, 0.6659, 0.0065], ["Ga", 0.8351, 0.1729, 0.0062], ["N", 0.1697, 0.6713, 0.0119], ["N", 0.334, 1.0, 0.011], ["N", 0.17, 0.1684, 0.0119], ["N", 0.3309, 0.4985, 0.0109], ["N", 0.5023, 0.8333, 0.0107], ["N", 0.5011, 0.3359, 0.0115], ["N", 0.6657, 0.6704, 0.0116], ["N", 0.8325, 0.0017, 0.0119], ["N", 0.6667, 0.1706, 0.0117], ["N", 0.8349, 0.5018, 0.0127], ["N", 0.9999, 0.8347, 0.0122], ["N", 0.0036, 0.3352, 0.0129], ["Ga", 0.1687, 0.6681, 0.048], ["Ga", 0.3336, 0.0002, 0.0476], ["Ga", 0.1705, 0.1703, 0.0488], ["Ga", 0.3331, 0.5005, 0.0473], ["Ga", 0.4992, 0.8327, 0.0473], ["Ga", 0.5001, 0.3342, 0.0477], ["Ga", 0.6632, 0.6666, 0.0486], ["Ga", 0.8307, 0.9982, 0.0496], ["Ga", 0.6637, 0.1669, 0.0488], ["Ga", 0.8332, 0.4978, 0.0493], ["Ga", 0.0022, 0.8331, 0.0498], ["Ga", 0.0031, 0.3354, 0.0493], ["N", 0.0, 0.5, 0.0608], ["N", 0.1667, 0.8333, 0.0608], ["N", 0.0, 0.0, 0.0608], ["N", 0.1667, 0.3333, 0.0608], ["N", 0.3333, 0.6667, 0.0608], ["N", 0.3333, 0.1667, 0.0608], ["N", 0.5, 0.5, 0.0608], ["N", 0.6667, 0.8333, 0.0608], ["N", 0.5, 0.0, 0.0608], ["N", 0.6667, 0.3333, 0.0608], ["N", 0.8333, 0.6667, 0.0608], ["N", 0.8333, 0.1667, 0.0608], ["Ga", 0.0, 0.5, 0.0976], ["Ga", 0.1667, 0.8333, 0.0976], ["Ga", 0.0, 0.0, 0.0976], ["Ga", 0.1667, 0.3333, 0.0976], ["Ga", 0.3333, 0.6667, 0.0976], ["Ga", 0.3333, 0.1667, 0.0976], ["Ga", 0.5, 0.5, 0.0976], ["Ga", 0.6667, 0.8333, 0.0976], ["Ga", 0.5, 0.0, 0.0976], ["Ga", 0.6667, 0.3333, 0.0976], ["Ga", 0.8333, 0.6667, 0.0976], ["Ga", 0.8333, 0.1667, 0.0976], ["N", 0.1667, 0.6667, 0.1096], ["N", 0.3333, 1.0, 0.1096], ["N", 0.1667, 0.1667, 0.1096], ["N", 0.3333, 0.5, 0.1096], ["N", 0.5, 0.8333, 0.1096], ["N", 0.5, 0.3333, 0.1096], ["N", 0.6667, 0.6667, 0.1096], ["N", 0.8333, 1.0, 0.1096], ["N", 0.6667, 0.1667, 0.1096], ["N", 0.8333, 0.5, 0.1096], ["N", 0.0, 0.8333, 0.1096], ["N", 1.0, 0.3333, 0.1096], ["Ga", 0.1667, 0.6667, 0.1463], ["Ga", 0.3333, 1.0, 0.1463], ["Ga", 0.1667, 0.1667, 0.1463], ["Ga", 0.3333, 0.5, 0.1463], ["Ga", 0.5, 0.8333, 0.1463], ["Ga", 0.5, 0.3333, 0.1463], ["Ga", 0.6667, 0.6667, 0.1463], ["Ga", 0.8333, 1.0, 0.1463], ["Ga", 0.6667, 0.1667, 0.1463], ["Ga", 0.8333, 0.5, 0.1463], ["Ga", 0.0, 0.8333, 0.1463], ["Ga", 1.0, 0.3333, 0.1463], ["N", 0.0, 0.5, 0.1584], ["N", 0.1667, 0.8333, 0.1584], ["N", 0.0, 0.0, 0.1584], ["N", 0.1667, 0.3333, 0.1584], ["N", 0.3333, 0.6667, 0.1584], ["N", 0.3333, 0.1667, 0.1584], ["N", 0.5, 0.5, 0.1584], ["N", 0.6667, 0.8333, 0.1584], ["N", 0.5, 0.0, 0.1584], ["N", 0.6667, 0.3333, 0.1584], ["N", 0.8333, 0.6667, 0.1584], ["N", 0.8333, 0.1667, 0.1584], ["Ga", 0.0, 0.5, 0.1951], ["Ga", 0.1667, 0.8333, 0.1951], ["Ga", 0.0, 0.0, 0.1951], ["Ga", 0.1667, 0.3333, 0.1951], ["Ga", 0.3333, 0.6667, 0.1951], ["Ga", 0.3333, 0.1667, 0.1951], ["Ga", 0.5, 0.5, 0.1951], ["Ga", 0.6667, 0.8333, 0.1951], ["Ga", 0.5, 0.0, 0.1951], ["Ga", 0.6667, 0.3333, 0.1951], ["Ga", 0.8333, 0.6667, 0.1951], ["Ga", 0.8333, 0.1667, 0.1951], ["N", 0.1667, 0.6667, 0.2071], ["N", 0.3333, 1.0, 0.2071], ["N", 0.1667, 0.1667, 0.2071], ["N", 0.3333, 0.5, 0.2071], ["N", 0.5, 0.8333, 0.2071], ["N", 0.5, 0.3333, 0.2071], ["N", 0.6667, 0.6667, 0.2071], ["N", 0.8333, 1.0, 0.2071], ["N", 0.6667, 0.1667, 0.2071], ["N", 0.8333, 0.5, 0.2071], ["N", 0.0, 0.8333, 0.2071], ["N", 1.0, 0.3333, 0.2071], ["H", 0.3333, 1.0, 0.2263], ["H", 0.1667, 0.1667, 0.2263], ["H", 0.3333, 0.5, 0.2263], ["H", 0.5, 0.8333, 0.2263], ["H", 0.6667, 0.6667, 0.2263], ["H", 0.6667, 0.1667, 0.2263], ["H", 0.8333, 0.5, 0.2263], ["H", 0.0, 0.8333, 0.2263], ["H", 1.0, 0.3333, 0.2263], ["O", 0.8645, 0.6924, 0.5615], ["O", 0.586, 0.4386, 0.6595], ["O", 0.0884, 0.534, 0.7382], ["O", 0.232, 0.1701, 0.7585], ["O", 0.5522, 0.3378, 0.7221], ["Ca", 0.5872, 0.8893, 0.716], ["Ca", 0.2241, 0.1344, 0.7174], ["Ca", 0.3662, 0.5145, 0.814], ["O", 0.4908, 0.0137, 0.5597], ["Si", 0.4609, 0.9988, 0.6222], ["O", 0.18, 0.9155, 0.7146], ["O", 0.3722, 0.4039, 0.847], ["Ca", 0.7848, 0.0891, 0.6511], ["Ca", 0.6817, 0.0162, 0.9373], ["O", 0.037, 0.3674, 0.8576], ["Ca", 0.5766, 0.7904, 0.7758], ["O", 0.9646, 0.214, 0.7571], ["Ca", 0.0847, 0.1266, 0.6661], ["O", 0.5252, 0.6448, 0.704], ["O", 0.9997, 0.4748, 0.5618], ["O", 0.5075, 0.52, 0.964], ["O", 0.1598, 0.4483, 0.7942], ["Si", 0.0089, 0.8312, 0.5719], ["Ca", 0.4893, 0.0192, 0.8889], ["O", 0.9736, 0.8964, 0.6583], ["O", 0.2989, 0.1785, 0.6766], ["O", 0.7772, 0.5583, 0.6225], ["O", 0.3257, 0.6663, 0.9632], ["O", 0.6989, 0.8589, 0.9627], ["O", 0.2341, 0.8425, 0.7902], ["Ca", 0.3163, 0.6111, 0.7198], ["Ca", 0.4377, 0.986, 0.7648], ["Ca", 0.9898, 0.2862, 0.7119], ["Ca", 0.3738, 0.8713, 0.8243], ["O", 0.7263, 0.8506, 0.7439], ["Ca", 0.9058, 0.4468, 0.6356], ["Ca", 0.0151, 0.096, 0.5952], ["O", 0.681, 0.3609, 0.9645], ["Ca", 0.753, 0.4726, 0.6914], ["O", 0.2278, 0.3736, 0.716], ["O", 0.1263, 0.6032, 0.6271], ["Ca", 0.6987, 0.4962, 0.5817], ["O", 0.5262, 0.0742, 0.7202], ["Ca", 0.6214, 0.1722, 0.813], ["Ca", 0.8796, 0.3511, 0.7646], ["Si", 0.4744, 0.1402, 0.571], ["Ca", 0.1699, 0.009, 0.9409], ["O", 0.2029, 0.2222, 0.6182], ["Ca", 0.3375, 0.3542, 0.9433], ["O", 0.504, 0.8604, 0.9166], ["O", 0.3191, 0.5006, 0.6587], ["Ca", 0.2108, 0.6554, 0.7721], ["Ca", 0.8312, 0.8116, 0.6267], ["O", 0.2972, 0.6489, 0.8353], ["Ca", 0.3346, 0.1964, 0.8381], ["O", 0.0182, 0.8431, 0.6019], ["Ca", 0.161, 0.3928, 0.6299], ["Ca", 0.9454, 0.0185, 0.7472], ["O", 0.8576, 0.3298, 0.8073], ["Ca", 0.5165, 0.6975, 0.5872], ["Si", 0.9919, 0.3322, 0.572], ["O", 0.9851, 0.4909, 0.9133], ["O", 0.9982, 0.4884, 0.9675], ["O", 0.5555, 0.9548, 0.7971], ["Ca", 0.5, 0.7194, 0.6643], ["O", 0.6005, 0.6512, 0.6288], ["O", 0.9754, 0.3133, 0.6017], ["Ca", 0.3327, 0.8458, 0.9415], ["Ca", 0.0897, 0.7893, 0.6457], ["O", 0.5184, 0.5117, 0.5629], ["Ca", 0.005, 0.227, 0.8107], ["O", 0.6201, 0.106, 0.6304], ["O", 0.1415, 0.82, 0.5607], ["O", 0.3301, 0.6512, 0.564], ["O", 0.1218, 0.1161, 0.8182], ["Ca", 0.3821, 0.2098, 0.6382], ["Ca", 0.2672, 0.4852, 0.8712], ["O", 0.1301, 0.3172, 0.5627], ["O", 0.6214, 0.2852, 0.563], ["Ca", 0.4683, 0.3161, 0.7686], ["Si", 0.6215, 0.2383, 0.729], ["Ca", 0.0428, 0.6918, 0.7148], ["O", 0.6821, 0.1802, 0.9109], ["O", 0.1417, 0.3012, 0.9638], ["O", 0.4497, 0.8636, 0.6079], ["O", 0.4398, 0.1045, 0.6006], ["O", 0.3329, 0.7569, 0.6879], ["Ca", 0.636, 0.6153, 0.7357], ["Ca", 0.528, 0.1891, 0.9408], ["Ca", 0.1629, 0.5653, 0.6692], ["O", 0.7795, 0.3104, 0.7172], ["O", 0.4843, 0.5355, 0.7739], ["O", 0.3344, 0.1713, 0.964], ["O", 0.8268, 0.6586, 0.715], ["Ca", 0.1988, 0.3551, 0.7586], ["O", 0.348, 0.162, 0.5602], ["Ca", 0.2186, 0.716, 0.5904], ["O", 0.5191, 0.0159, 0.9643], ["Ca", 0.499, 0.6781, 0.9373], ["Ca", 0.6887, 0.0335, 0.5886], ["O", 0.4229, 0.1707, 0.8], ["Ca", 0.8773, 0.329, 0.8867], ["Ca", 0.337, 0.331, 0.5836], ["O", 0.82, 0.9964, 0.6155], ["O", 0.3393, 0.9696, 0.6423], ["O", 0.6923, 0.9176, 0.6779], ["Ca", 0.8446, 0.8502, 0.694], ["O", 0.8565, 0.1904, 0.5603], ["O", 0.6298, 0.2364, 0.7599], ["Ca", 0.3548, 0.9739, 0.6893], ["O", 0.319, 0.4901, 0.9153], ["O", 0.9932, 0.0767, 0.7069], ["Ca", 0.8659, 0.5133, 0.9425], ["O", 0.97, 0.5871, 0.6722], ["Ca", 0.0604, 0.5069, 0.8271], ["Ca", 0.14, 0.4796, 0.9394], ["Si", 0.6163, 0.5119, 0.6321], ["O", 0.5153, 0.3984, 0.6109], ["O", 0.9899, 0.301, 0.6604], ["O", 0.1395, 0.8362, 0.9641], ["O", 0.3346, 0.0249, 0.918], ["O", 0.0125, 0.9716, 0.5604], ["O", 0.4148, 0.7785, 0.75], ["Ca", 0.1955, 0.0261, 0.7904], ["O", 0.6684, 0.8603, 0.563], ["Ca", 0.4043, 0.4156, 0.6877], ["O", 0.4726, 0.0696, 0.849]]}, "definitions": "The barrier for holes is the channel's valence edge less the insulator's, and that for electrons is the insulator's conduction edge less the channel's. By our own rule, the glass's valence edge passes over one filled level for every 20 anions, which in oxides usually puts it 0.2 to 0.7 eV under the highest, and with nitrogen can put it further. Its conduction edge passes over up to as many empty levels that are spread over fewer than ten atoms.", "run_times": ["r²SCAN and HSE06 on the channel's crystal (4 atoms): 11 s on 16 vCPUs (Intel Xeon).", "melt, quench and vibrations of the glass with PET-MAD, 6 runs (111 atoms): 1,901 to 1,991 s each on 4 vCPUs (AMD EPYC).", "r²SCAN relaxation of the glass in the DFT code, 6 runs (111 atoms): 88 to 778 s each on 16 vCPUs (AMD EPYC, Intel Xeon).", "levels of the glass in the DFT code, once with HSE06 and twice with dielectric-dependent PBE0, 6 runs (111 atoms): 280 to 540 s each on 16 vCPUs (AMD EPYC, Intel Xeon).", "melt and quench of the insulator on the channel with PET-MAD, 10 runs (295 atoms): 713 to 2,824 s each on 16 vCPUs (AMD EPYC, Intel Xeon).", "r²SCAN relaxation of the stack in the DFT code, 10 runs (385 atoms): 631 to 1,367 s each on 16 vCPUs (AMD EPYC, Intel Xeon)."]}